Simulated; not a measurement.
{"formula": "Sr2PtBr", "space_group": "P2_1/m", "property": "electric field gradients and quadrupole couplings", "method": {"name": "r²SCAN+rVV10", "program": "dft", "known_error": "In our tests on 74 crystals, 83 quadrupole couplings of various elements lay typically 10% from the measured ones, and within 25% four times in five, though small ones can be far off."}, "notes": ["The gradients are for atoms at rest. Vzz is the tensor's principal value of largest size. A coupling is the size of eQVzz/h, for the isotope's tabulated quadrupole moment Q (Stone, IAEA, INDC(NDS)-0833, 2021). A site's number counts its element's sites in the structure's order.", "Spin–orbit coupling is left out, which can move the gradients at and beside Pt. In our tests it moved some heavy elements' by next to nothing, and Bi's in Bi₂Se₃ by over half."], "caution": "Some of these results are doubtful; see the notes after them.", "structure": {"cell": {"a": 6.151, "b": 4.44, "c": 8.826, "beta": 100.86}, "sites": [["Sr", "2e", 0.1755, 0.25, 0.1432], ["Sr", "2e", 0.2997, 0.25, 0.7176], ["Pt", "2e", 0.6484, 0.25, 0.0437], ["Br", "2e", 0.7654, 0.25, 0.5681]], "relaxed_in": "r²SCAN+rVV10", "starting_structure": "a guess, made by putting other elements into another crystal's structure, and relaxing or resizing it with learned potentials"}, "values": {"sites": {"Sr1": {"Vzz_1e21_V_per_m2": -5.69, "asymmetry": 0.67, "isotope": "87Sr", "quadrupole_coupling_size_MHz": 41.9, "highest_NQR_line_MHz": 6.73}, "Sr2": {"Vzz_1e21_V_per_m2": 5.68, "asymmetry": 0.56, "isotope": "87Sr", "quadrupole_coupling_size_MHz": 41.9, "highest_NQR_line_MHz": 6.79}, "Pt": {"Vzz_1e21_V_per_m2": null}, "Br": {"Vzz_1e21_V_per_m2": -1.16, "asymmetry": 0.5, "Vzz_axis": "at 33° to its shortest bond (to Sr)", "isotope": "79Br", "quadrupole_coupling_size_MHz": 8.66, "highest_NQR_line_MHz": 4.51}}}, "ground_state": {"method": "r²SCAN+rVV10", "program": "dft", "energy_above_hull_meV_per_atom": 7, "magnetic_order": "none"}, "notes_on_the_results": {"notes": ["In 10²¹ V/m², Vzz comes out as +11.6 (asymmetry 0.10) at Pt. That isn't given as a value, since it's what is left of large parts that cancel, on which our codes have disagreed.", "By Löwdin's projections, Br's p orbital along the axis of Vzz holds 1.81 electrons, and the two across it 1.80 each on average. These counts move charge from anions to cations, so they compare only between sites with like neighbours, and to about 0.03 electron. In our tests an imbalance of under 0.2 electron followed the gradient poorly.", "At Sr1 and Sr2, a coarser mesh of k-points may change the gradient by up to a quarter, or by 0.04 × 10²¹ V/m² where it is small."]}, "run_times": {"this_property": ["r²SCAN+rVV10 single point with electric field gradients, 2 runs (8 atoms): 20 s (864 k-points) and 31 s (1,680 k-points) on 16 vCPUs (Intel Xeon).", "r²SCAN+rVV10 single point (8 atoms, 384 k-points): 21 s on 16 vCPUs (Intel Xeon).", "Together these used 19 vCPU-minutes."]}}